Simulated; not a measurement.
{"formula": "Hf2ZrNi4As4", "space_group": "Pm", "property": "orbital make-up of the electronic states", "method": {"name": "r²SCAN, with Löwdin's projections of the states", "program": "our DFT code", "known_error": "In our tests on 61 crystals, our DFT code and VASP agreed within 0.05 eV on a centre and 1 point on a share nine times in ten, but another choice of orbitals often changes a share by 10 to 60% of itself, and typically moves a centre by 0.1 eV, or by 0.3 for an early metal's d and 0.7 for a metal's p."}, "notes": ["Our DFT code projects the states on free atoms' orbitals, made orthogonal by Löwdin's method, and our own script averages over energy, so counts and shares are approximate.", "A shell's centre is the mean energy of the middle 80% of its filled states, over all its element's atoms, and its marks are the means around their 10% and 90% points. Its count includes its share of the bonds, so a formally empty shell has one too.", "Energies are from the Fermi level, and states are counted down to −12 eV, or −17 for Hf 5d, Zr 4d, As 4s and As 4p. A shell may have gaps between its marks, so its centre is a mean and needn't be a level. Weight in a distant band can pull a mark far out, and the centre too.", "Densities of states are of both spins, and are converged to about 5%, except beside narrow peaks and in dips. Those at the Fermi level are averaged over about 0.1 eV, so beside a steep edge they take in its tail.", "The rest of the states lies in shells that aren't named, such as most elements' outer s, or in no orbital, as between the atoms. Most metals' empty p shells aren't projected on, so their neighbours' counts and shares take in part of that weight.", "These states are calculated without spin–orbit coupling, which would split Hf 5d."], "values": {"filled_shells": {"Hf 5d": {"electrons_per_atom": 3.2, "centre_eV": -3.33, "lower_mark_eV": null, "upper_mark_eV": -0.8}, "Zr 4d": {"electrons_per_atom": 3.2, "centre_eV": -3.09, "lower_mark_eV": -8.0, "upper_mark_eV": -0.7}, "Ni 3d": {"electrons_per_atom": 8.9, "centre_eV": -2.3, "lower_mark_eV": -4.1, "upper_mark_eV": -1.0}, "As 4s": {"electrons_per_atom": 1.5, "centre_eV": -12.33, "lower_mark_eV": -13.3, "upper_mark_eV": -8.6}, "As 4p": {"electrons_per_atom": 3.8, "centre_eV": -4.53, "lower_mark_eV": -6.6, "upper_mark_eV": -1.6}}, "states_at_the_fermi_level_per_eV_per_atom": 0.16, "mean_states_per_eV_per_atom_in_ranges_from_the_fermi_level": {"−1.5 to 0 eV": 0.63, "−0.3 to 0 eV": 0.16, "0 to 0.3 eV": 0.48, "0 to 1.5 eV": 0.47}, "shares_at_the_fermi_level_percent": {"Ni 3d": 39, "Hf 5d": 24, "As 4p": 16, "Zr 4d": 15, "As 4s": 1, "the rest": 5}, "states_at_the_fermi_level_per_eV_per_atom_of_its_element": {"Hf 5d": 0.21, "Zr 4d": 0.26, "Ni 3d": 0.17, "As 4s": 0.006, "As 4p": 0.069}}, "structure": {"cell": {"a": 6.402, "b": 3.797, "c": 7.19, "beta": 90.05}, "sites": [["Hf", "1a", 0, 0, 0], ["Hf", "1b", 0.4571, 0.5, 0.5131], ["Zr", "1a", 0.5084, 0, 0.1347], ["Ni", "1a", 0.1224, 0, 0.3795], ["Ni", "1a", 0.5989, 0, 0.7594], ["Ni", "1b", 0.3431, 0.5, 0.8802], ["Ni", "1b", 0.8311, 0.5, 0.2628], ["As", "1a", 0.2167, 0, 0.6964], ["As", "1a", 0.7546, 0, 0.4534], ["As", "1b", 0.2096, 0.5, 0.2], ["As", "1b", 0.723, 0.5, 0.9226]], "relaxed_in": "r²SCAN", "starting_structure": "a calculated one from the Open Quantum Materials Database"}, "ground_state": {"method": "r²SCAN", "program": "our DFT code", "energy_above_hull_meV_per_atom": 20, "magnetic_order": "none"}, "notes_on_the_results": {"notes": ["Part of Hf 5d lies far down, among the s bands, which pull its lower mark down to −8.9 eV, so that isn't given as a value.", "Within 1.5 eV of the Fermi level the density of states, per eV and atom and averaged over about 0.1 eV, is highest (1.08) at −0.70 eV. Within 1.5 eV of the Fermi level it is lowest (0.14) at −0.05 eV."]}, "run_times": {"this_property": ["Our DFT code, r²SCAN single point with density of states (11 atoms, 270 k-points, 1,530-point k-mesh for the density of states): 2.0 min on 16 vCPUs (AMD EPYC)."]}}